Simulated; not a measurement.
{"formula": "Sr2Cu(SeO3)2Cl2", "space_group": "P2_1/c", "property": "relaxed structure and formation energy", "method": {"name": "r²SCAN", "program": "dft", "known_error": "On oxides and halides in our tests, it missed measured formation enthalpies by 0.07 eV per atom and volumes by 1% on average. Its competing phases and elements may have used any of our builds. Put on one zero, their energies agreed within 0.13 meV per atom in nine of ten, but about one magnetic run in fifty ended in another state."}, "notes": ["A learned potential took the relaxation's first steps, and DFT finished it. No distortion of lower symmetry was looked for, except any that an order of spins or orbitals brings, so the crystal may be unstable against one.", "The hull is built from a list of measured and predicted phases of these elements, in the same method. Most of those were relaxed by a learned potential and then loosely by DFT, which in a few left the potential's cell as it was.", "In our tests the cohesive energies of 22 transition metals missed by 0.4 eV per atom on average, and a compound carries its elements' errors in proportion.", "A label such as O1 counts that element's sites, in the structure's order.", "Our list of phases has no other structure of this formula, so none was compared.", "r²SCAN binds monovalent Cu in oxides too weakly against divalent Cu and the metal, by about 0.1 eV for each Cu atom in our test against measurement. So it makes Cu₂O unstable against CuO and Cu, though the real one is stable. r²SCAN binds monovalent Cu in halides too weakly against divalent Cu and the metal, by 0.3 to 0.5 eV for each Cu atom in our tests against measurement. So it makes the real CuCl, CuBr and CuI unstable, and halides with less Cu too stable.", "Its gap is called direct or indirect in the zone of the magnetic cell, which is twice as large as the crystal's primitive cell and folds its bands.", "r²SCAN can choose the wrong magnetic order, or give one to a crystal that really has none."], "caution": "Some of these results are doubtful; see the notes after them.", "values": {"formation_energy_eV_per_atom": -1.775, "energy_above_hull_meV_per_atom": 4, "cohesive_energy_eV_per_atom": 4.25, "band_gap_eV": 1.5, "gap_is_direct": false, "least_direct_gap_eV": 1.54, "density_g_per_cm3": 4.42, "volume_Å3_per_atom": 16.3, "magnetic_order": "antiferromagnetic", "kind_of_order_is_decided_in_this_method": true, "net_moment_μB_per_formula_unit": 0.0, "dimensions_of_bonding": 3, "is_polar": false, "nearest_neighbours_Å": {"Se–O": 1.67, "Cu–O": 1.99, "Sr–O": 2.55, "Cu–Cl": 2.75}, "neighbours": {"Sr": "7 O at 2.55 to 3.28 Å and 3 Cl (1 at 3.00, 1 at 3.06 and 1 at 3.22 Å)", "Cu": "4 O at 1.99 Å and 2 Cl at 2.75 Å [CuO₄Cl₂ octahedron, angles 84 to 96°]", "Se": "3 O (1 at 1.67, 1 at 1.73 and 1 at 1.74 Å) [SeO₃ trigonal pyramid]", "Cl": "1 Cu at 2.75 Å and 3 Sr (1 at 3.00, 1 at 3.06 and 1 at 3.22 Å)", "O1": "1 Se at 1.73 Å, 1 Cu at 1.99 Å (Se–O–Cu 117°) and 2 Sr at 2.61 and 2.97 Å", "O2": "1 Se at 1.67 Å and 3 Sr (1 at 2.55, 1 at 2.66 and 1 at 3.28 Å)", "O3": "1 Se at 1.74 Å, 1 Cu at 1.99 Å (Se–O–Cu 122°) and 2 Sr at 2.71 and 2.80 Å"}, "shortest_distances_of_other_pairs_Å": {"Sr–Se": 3.49, "Sr–Cu": 3.79}, "lowest_mixture_of_other_formulas": [{"formula": "Sr3(SeO3)2Cl2", "space_group": "C2", "share_of_atoms": 0.5, "formation_energy_eV_per_atom": -2.264, "structure_is_from": "the Materials Project"}, {"formula": "SrCu2(SeO3)2Cl2", "space_group": "P2_1", "share_of_atoms": 0.5, "formation_energy_eV_per_atom": -1.294, "structure_is_from": "the Materials Project"}], "energy_above_that_mixture_meV_per_atom": 4}, "structure": {"cell": {"a": 5.236, "b": 6.554, "c": 13.296, "beta": 111.76}, "sites": [["Sr", "4e", 0.2867, 0.2217, 0.7691], ["Cu", "2a", 0, 0, 0], ["Se", "4e", 0.4223, 0.7508, 0.928], ["Cl", "4e", 0.0807, 0.6423, 0.1158], ["O", "4e", 0.1224, 0.6081, 0.3858], ["O", "4e", 0.3665, 0.5965, 0.8223], ["O", "4e", 0.3771, 0.0659, 0.1024]], "relaxed_in": "r²SCAN", "before_relaxation": {"source": "a calculated one from the Materials Project", "space_group": "P2_1/c", "cell": {"a": 5.269, "b": 6.618, "c": 13.528, "beta": 111.46}, "sites": [["Sr", "4e", 0.2812, 0.2173, 0.7681], ["Cu", "2a", 0, 0, 0], ["Se", "4e", 0.4221, 0.7458, 0.9265], ["Cl", "4e", 0.0826, 0.6438, 0.1149], ["O", "4e", 0.122, 0.6092, 0.3864], ["O", "4e", 0.3576, 0.5942, 0.8192], ["O", "4e", 0.3759, 0.0705, 0.1042]]}}, "notes_on_the_results": {"notes": ["Through its 3 Cl and 7 O, Sr shares faces with 4 Sr, edges with 2 Sr, 3 Cu and 3 Se, and corners with 1 Cu and 1 Se. Through its 2 Cl and 4 O, Cu shares edges with 6 Sr, and corners with 2 Sr and 4 Se. Through its 3 O, Se shares edges with 3 Sr, and corners with 1 Sr and 2 Cu.", "The formation energy is relative to fcc Sr (ferromagnetic in r²SCAN, unlike the real metal; the moments lower that metal by about 8 meV per Sr atom), fcc Cu, trigonal Se, Cl₂ molecules and O₂ molecules.", "The relaxed crystal is itself among the listed phases, one from the Materials Project, and the Materials Project or the COD lists a sample in its space group.", "Without a U, the gap in r²SCAN of a compound with moments on an open d shell can be several times too narrow."]}, "run_times": {"relaxation_and_ground_state": ["The learned potential PET-MAD, first guess at the structure, which DFT may not use (26 atoms): 13 s on 4 vCPUs (AMD EPYC).", "r²SCAN single point, 4 runs (26 atoms): from 14 s (24 k-points, spin-polarised) to 2.4 min (96 k-points, spin-polarised) on 4 vCPUs, summing to 4.2 min.", "r²SCAN single point, 12 runs (spin-polarised): from 10 s (26 atoms, 24 k-points, light settings) to 53 s (52 atoms, 48 k-points) on 16 vCPUs, summing to 3.9 min.", "r²SCAN relaxation (26 atoms, 24 k-points, spin-polarised, 6 steps): 67 s on 4 vCPUs (Intel Xeon Platinum 8259CL).", "r²SCAN single point with band energies, 2 runs (52 atoms, 48 k-points, spin-polarised): 6 s (bands at 51 k-points) and 7 s (bands at 92 k-points) on one H100 GPU.", "r²SCAN single point with band energies (52 atoms, 48 k-points, bands at 17 k-points, spin-polarised): 81 s on 16 vCPUs (Intel Xeon).", "Together these used 1.8 vCPU-hours and 13 s of an H100."]}}